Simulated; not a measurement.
{"material": "amorphous Al₀.₈Ge₀.₂O₁.₁₆N₀.₂₉ on GaN", "family": "amorphous insulators on GaN and silicon carbide", "design": {"channel": "GaN", "host": "Al", "guest": "Ge", "share": 0.2, "nitrogen": 0.2}, "what": "one cell of amorphous Al₀.₈Ge₀.₂O₁.₁₆N₀.₂₉", "formula": "Al41Ge10N15O59", "method": "Quenched from the melt with the learned potential PET-MAD, which also gave the vibrations, and relaxed with its cell in r²SCAN (our DFT code). The gap with vibrations is from one snapshot, so its difference from the gap at rest is noisy. A gap is at Γ. It passes over one filled level for every 20 anions, and up to as many empty ones that are spread over fewer than ten atoms. The optical permittivity is from r²SCAN in VASP.", "check_against_measurements": {"summary": "Barriers for holes were compared with 18 photoemission values from three groups, mostly of simple oxides on GaN. A change of insulator within one group's values was 0.63 eV off, against 1.03 eV for predicting no change, but among the metal oxides alone it was hardly better than predicting no change. Barriers for electrons failed the same check (1.6 eV off, no better than no change), and oxynitrides, the interface's own dipole and the other properties are unchecked.", "properties": {"barrier for holes": {"bar": "missed, with an error in a change of 0.63 eV, where 0.5 was allowed and predicting no change gives 1.03", "least_change_taken_as_resolved": "0.65 eV"}}, "failed": {"barrier for electrons": "an error in a change of 1.63 eV, against a bar of 0.50 and 1.60 for predicting no change"}}, "known_limit": "Against 12 measured cases on GaN and SiC, ten of this method's conduction edges were within about 0.8 eV, as often high as low. MgO's was about 3 eV too low, and that of an oxide of Al and Ti 1.5 eV too high. So a change in the barrier for electrons between insulators was no better than predicting none.", "caveats": ["By our own rule, a cell is partly crystallised if its cations' strongest Bragg peak is over half a perfect crystal's. Glassy ones have 0.15 to 0.4 of it, and some lie between.", "The hybrid's gaps of these glasses can miss those of real films by about 2 eV either way. Silica's is 9.9 eV against a measured 8.9 (Afanas'ev and Stesmans, 2000), and MgO's barriers on GaN are 2.3 eV for holes and 0.1 for electrons, against a measured 1.2 and 2.8 (Supardan and colleagues, 2019)."], "quench_ps": 13.8, "partly_crystallised": false, "gap_ev": {"r2scan": 2.723, "hse06": 3.711, "dielectric_dependent_pbe0": 5.343, "dielectric_dependent_pbe0_with_vibrations": 5.141}, "cations": {"Al": {"anions_around": 4.39, "median_bond_angstrom": 1.822}, "Ge": {"anions_around": 4.3, "median_bond_angstrom": 1.838}}, "largest_force_left_ev_angstrom": 0.294, "structure_from_learned_potential": {"lattice_angstrom": [[11.891, 0.0, 0.0], [0.0, 11.891, 0.0], [0.0, 0.0, 11.891]], "sites_fractional": [["Al", 0.0219, 0.4975, 0.2712], ["N", 0.4023, 0.3411, 0.853], ["O", 0.6522, 0.6143, 0.919], ["O", 0.6785, 0.249, 0.6685], ["Al", 0.3323, 0.3366, 0.4792], ["Al", 0.7626, 0.0431, 0.2309], ["O", 0.0558, 0.878, 0.7263], ["Ge", 0.1812, 0.0785, 0.8407], ["Al", 0.5616, 0.2229, 0.5685], ["Al", 0.78, 0.9346, 0.8665], ["Al", 0.9239, 0.9509, 0.0972], ["O", 0.9541, 0.2906, 0.5741], ["O", 0.8889, 0.7781, 0.3722], ["O", 0.3251, 0.3416, 0.0966], ["O", 0.7994, 0.4581, 0.7716], ["Al", 0.7591, 0.1512, 0.7381], ["Al", 0.3743, 0.4246, 0.9788], ["O", 0.0531, 0.5815, 0.0607], ["Al", 0.9332, 0.1308, 0.5217], ["Al", 0.3555, 0.6775, 0.2703], ["N", 0.5792, 0.4599, 0.6995], ["Al", 0.0671, 0.756, 0.6425], ["O", 0.8382, 0.8837, 0.7392], ["O", 0.3078, 0.6749, 0.4179], ["O", 0.7532, 0.9645, 0.1063], ["O", 0.2802, 0.1563, 0.7525], ["O", 0.5563, 0.8727, 0.7648], ["Ge", 0.6687, 0.4554, 0.4254], ["O", 0.2789, 0.5366, 0.9482], ["O", 0.382, 0.47, 0.4601], ["Ge", 0.0753, 0.377, 0.5368], ["O", 0.4752, 0.6873, 0.5752], ["O", 0.1012, 0.5063, 0.6044], ["Al", 0.989, 0.7028, 0.0069], ["O", 0.0628, 0.0786, 0.5992], ["O", 0.284, 0.3082, 0.3359], ["O", 0.4738, 0.5243, 0.0201], ["O", 0.1665, 0.6993, 0.7402], ["O", 0.7382, 0.9608, 0.3448], ["Al", 0.1387, 0.504, 0.973], ["Al", 0.4338, 0.4035, 0.7053], ["O", 0.713, 0.7469, 0.2082], ["N", 0.2558, 0.1445, 0.9677], ["Ge", 0.3748, 0.1974, 0.8757], ["Al", 0.741, 0.8214, 0.0839], ["Al", 0.8075, 0.8879, 0.4427], ["Ge", 0.5961, 0.7505, 0.8467], ["Al", 0.0547, 0.0818, 0.2373], ["Al", 0.6155, 0.6417, 0.2605], ["Al", 0.1852, 0.5473, 0.7207], ["O", 0.6059, 0.1112, 0.4825], ["O", 0.1151, 0.7892, 0.9816], ["O", 0.9088, 0.9632, 0.5182], ["O", 0.4973, 0.0899, 0.6765], ["O", 0.087, 0.5038, 0.8287], ["O", 0.8925, 0.5839, 0.2508], ["Al", 0.363, 0.1406, 0.6297], ["O", 0.2194, 0.7648, 0.2421], ["N", 0.6779, 0.6843, 0.7154], ["Al", 0.1744, 0.7176, 0.3794], ["Al", 0.1508, 0.8236, 0.8368], ["O", 0.338, 0.5476, 0.2118], ["N", 0.9283, 0.6939, 0.6086], ["O", 0.6641, 0.395, 0.9499], ["O", 0.9117, 0.054, 0.2091], ["Al", 0.8592, 0.7246, 0.2367], ["Al", 0.9735, 0.6929, 0.4588], ["O", 0.9095, 0.4189, 0.9451], ["Al", 0.9608, 0.9783, 0.6627], ["Al", 0.3758, 0.5936, 0.5317], ["N", 0.6699, 0.5271, 0.1676], ["N", 0.8997, 0.7928, 0.1001], ["O", 0.8676, 0.0974, 0.6654], ["O", 0.78, 0.3987, 0.3362], ["Ge", 0.3872, 0.6584, 0.0247], ["O", 0.1347, 0.2, 0.1856], ["Al", 0.8028, 0.4703, 0.2097], ["O", 0.7835, 0.437, 0.5368], ["Al", 0.9376, 0.5243, 0.8401], ["Al", 0.333, 0.9919, 0.9723], ["N", 0.6027, 0.3214, 0.4463], ["Ge", 0.8038, 0.7576, 0.6636], ["Ge", 0.1622, 0.1361, 0.5045], ["O", 0.1221, 0.3594, 0.0061], ["O", 0.8232, 0.2198, 0.8532], ["Al", 0.6656, 0.5451, 0.7897], ["O", 0.9284, 0.3982, 0.1748], ["Al", 0.6144, 0.6891, 0.5476], ["Al", 0.8744, 0.3449, 0.4475], ["O", 0.3264, 0.5179, 0.676], ["Al", 0.2057, 0.2518, 0.067], ["N", 0.6422, 0.6022, 0.4147], ["Al", 0.1849, 0.8508, 0.1172], ["O", 0.3121, 0.9124, 0.0878], ["O", 0.9614, 0.2017, 0.0357], ["O", 0.144, 0.4212, 0.2267], ["O", 0.1029, 0.7716, 0.4987], ["Al", 0.1258, 0.2898, 0.3161], ["O", 0.9214, 0.6623, 0.8805], ["O", 0.4905, 0.7137, 0.2408], ["Al", 0.6203, 0.5106, 0.0284], ["O", 0.6881, 0.1678, 0.2464], ["O", 0.6991, 0.8298, 0.9373], ["O", 0.4647, 0.7362, 0.914], ["N", 0.4211, 0.2805, 0.5995], ["Al", 0.7078, 0.3933, 0.6532], ["O", 0.2916, 0.0708, 0.5244], ["O", 0.7232, 0.8017, 0.538], ["N", 0.0691, 0.1431, 0.3829], ["Al", 0.9342, 0.1354, 0.9143], ["O", 0.0792, 0.9565, 0.1464], ["O", 0.0429, 0.1108, 0.8201], ["Al", 0.2921, 0.4152, 0.2292], ["O", 0.0642, 0.62, 0.3611], ["Ge", 0.6769, 0.1973, 0.3872], ["O", 0.8252, 0.2, 0.4364], ["N", 0.1944, 0.285, 0.5405], ["Al", 0.9815, 0.3427, 0.0531], ["O", 0.6881, 0.0449, 0.8155], ["Ge", 0.5381, 0.0131, 0.7953], ["Al", 0.7876, 0.3567, 0.894], ["N", 0.4571, 0.0689, 0.9099], ["O", 0.8933, 0.9931, 0.9452], ["N", 0.0147, 0.3911, 0.3933], ["N", 0.2417, 0.9427, 0.8551]]}, "structure_after_r2scan": {"lattice_angstrom": [[12.214, 0.101, -0.08], [0.101, 11.695, -0.076], [-0.08, -0.076, 11.151]], "sites_fractional": [["Al", 0.0379, 0.5146, 0.267], ["N", 0.4252, 0.3337, 0.8643], ["O", 0.6343, 0.5847, 0.8951], ["O", 0.6636, 0.2182, 0.6631], ["Al", 0.3183, 0.3235, 0.4768], ["Al", 0.7536, 0.056, 0.1852], ["O", 0.0362, 0.8803, 0.732], ["Ge", 0.1842, 0.0927, 0.8629], ["Al", 0.5458, 0.2013, 0.5563], ["Al", 0.779, 0.9334, 0.8795], ["Al", 0.9434, 0.9318, 0.0887], ["O", 0.9348, 0.28, 0.5712], ["O", 0.8695, 0.7918, 0.3579], ["O", 0.3531, 0.354, 0.1265], ["O", 0.7628, 0.4189, 0.7666], ["Al", 0.7447, 0.1472, 0.7658], ["Al", 0.4112, 0.4166, 0.0005], ["O", 0.0794, 0.5947, 0.1044], ["Al", 0.9298, 0.1278, 0.4844], ["Al", 0.3392, 0.7055, 0.2746], ["N", 0.5648, 0.4503, 0.6664], ["Al", 0.0531, 0.7665, 0.627], ["O", 0.827, 0.8755, 0.7363], ["O", 0.2987, 0.6819, 0.4233], ["O", 0.7292, 0.973, 0.0533], ["O", 0.2843, 0.1615, 0.7651], ["O", 0.5252, 0.847, 0.7689], ["Ge", 0.6634, 0.4534, 0.4087], ["O", 0.3298, 0.5488, 0.9774], ["O", 0.3611, 0.4631, 0.4237], ["Ge", 0.0491, 0.371, 0.5521], ["O", 0.469, 0.6826, 0.5683], ["O", 0.0682, 0.4778, 0.6738], ["Al", 0.9932, 0.6899, 0.0144], ["O", 0.0386, 0.0774, 0.5959], ["O", 0.2876, 0.282, 0.328], ["O", 0.5176, 0.501, 0.0692], ["O", 0.1603, 0.7066, 0.7239], ["O", 0.7299, 0.0006, 0.327], ["Al", 0.1845, 0.5213, 0.0222], ["Al", 0.4353, 0.3899, 0.7028], ["O", 0.6896, 0.7981, 0.2236], ["N", 0.2757, 0.1449, 0.9967], ["Ge", 0.3854, 0.1895, 0.8904], ["Al", 0.7313, 0.8268, 0.0775], ["Al", 0.7851, 0.9033, 0.424], ["Ge", 0.5945, 0.7339, 0.8459], ["Al", 0.0286, 0.1109, 0.1992], ["Al", 0.6166, 0.6724, 0.2559], ["Al", 0.1951, 0.5574, 0.7265], ["O", 0.5795, 0.0992, 0.4499], ["O", 0.1065, 0.7871, 0.9843], ["O", 0.8696, 0.9882, 0.522], ["O", 0.4838, 0.0676, 0.6631], ["O", 0.147, 0.53, 0.869], ["O", 0.8976, 0.589, 0.2856], ["Al", 0.3516, 0.1268, 0.6301], ["O", 0.2119, 0.7838, 0.2496], ["N", 0.6765, 0.6768, 0.6978], ["Al", 0.1655, 0.7421, 0.3936], ["Al", 0.1399, 0.8314, 0.8336], ["O", 0.3291, 0.5754, 0.1938], ["N", 0.9225, 0.6951, 0.5866], ["O", 0.7566, 0.4171, 0.0323], ["O", 0.8986, 0.0395, 0.1909], ["Al", 0.8263, 0.7119, 0.2268], ["Al", 0.9397, 0.6746, 0.424], ["O", 0.9578, 0.3848, 0.9069], ["Al", 0.9401, 0.9796, 0.667], ["Al", 0.3741, 0.5861, 0.5234], ["N", 0.72, 0.6003, 0.1572], ["N", 0.8875, 0.7841, 0.0949], ["O", 0.8742, 0.0884, 0.7484], ["O", 0.7697, 0.4025, 0.3064], ["Ge", 0.4307, 0.6317, 0.0679], ["O", 0.1236, 0.2283, 0.1851], ["Al", 0.8197, 0.473, 0.1814], ["O", 0.7736, 0.4402, 0.5278], ["Al", 0.0075, 0.5029, 0.8279], ["Al", 0.3386, 0.9813, 0.9802], ["N", 0.6111, 0.3138, 0.4481], ["Ge", 0.7978, 0.7546, 0.6471], ["Ge", 0.1417, 0.1256, 0.5002], ["O", 0.1583, 0.3713, 0.0242], ["O", 0.798, 0.2159, 0.8948], ["Al", 0.6622, 0.5296, 0.7528], ["O", 0.9554, 0.4192, 0.1578], ["Al", 0.6047, 0.6915, 0.5418], ["Al", 0.8625, 0.3494, 0.432], ["O", 0.3188, 0.5107, 0.6584], ["Al", 0.238, 0.2627, 0.1007], ["N", 0.6266, 0.6025, 0.4011], ["Al", 0.1814, 0.8593, 0.1126], ["O", 0.3187, 0.882, 0.0877], ["O", 0.9708, 0.1891, 0.0488], ["O", 0.1671, 0.4398, 0.2633], ["O", 0.1052, 0.8235, 0.5], ["Al", 0.1275, 0.299, 0.3344], ["O", 0.9436, 0.6243, 0.8839], ["O", 0.4759, 0.7107, 0.2093], ["Al", 0.6576, 0.526, 0.0354], ["O", 0.6782, 0.183, 0.2087], ["O", 0.7036, 0.804, 0.9234], ["O", 0.4865, 0.7266, 0.9634], ["N", 0.4095, 0.2674, 0.5926], ["Al", 0.6849, 0.3617, 0.6231], ["O", 0.2683, 0.0607, 0.525], ["O", 0.7074, 0.8093, 0.521], ["N", 0.0483, 0.142, 0.3705], ["Al", 0.9319, 0.1304, 0.9034], ["O", 0.0826, 0.9706, 0.1337], ["O", 0.0614, 0.1556, 0.8394], ["Al", 0.3113, 0.4315, 0.2685], ["O", 0.0727, 0.6326, 0.376], ["Ge", 0.6714, 0.1783, 0.3653], ["O", 0.816, 0.2024, 0.4138], ["N", 0.1729, 0.2868, 0.5226], ["Al", 0.0194, 0.3296, 0.0497], ["O", 0.6736, 0.0255, 0.812], ["Ge", 0.5313, 0.9942, 0.7911], ["Al", 0.8146, 0.3623, 0.901], ["N", 0.4591, 0.0533, 0.9156], ["O", 0.91, 0.9808, 0.9414], ["N", 0.0026, 0.4042, 0.3979], ["N", 0.2306, 0.948, 0.8653]]}, "run_times": ["r²SCAN and HSE06 on the channel's crystal in our DFT code (4 atoms): 11 s on 16 vCPUs (Intel Xeon).", "melt, quench and vibrations of the glass with PET-MAD, 6 runs (125 atoms): 2,098 to 2,444 s each on 4 vCPUs (AMD EPYC).", "r²SCAN relaxation of the glass in our DFT code, 6 runs (125 atoms): 81 to 798 s each on 16 vCPUs (AMD EPYC, Intel Xeon).", "levels of the glass in our DFT code, once with HSE06 and twice with dielectric-dependent PBE0, 6 runs (125 atoms): 201 to 594 s each on 16 vCPUs (AMD EPYC, Intel Xeon).", "melt and quench of the insulator on the channel with PET-MAD, 10 runs (311 atoms): 897 to 3,128 s each on 16 vCPUs (AMD EPYC, Intel Xeon).", "r²SCAN relaxation of the stack in our DFT code, 10 runs (401 atoms): 257 to 1,066 s each on 16 vCPUs (AMD EPYC, Intel Xeon)."]}